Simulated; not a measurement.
{"formula": "C16H20CuMo6N6O22", "space_group": "P-1", "property": "orbital make-up of the electronic states", "method": {"name": "r²SCAN+rVV10, with Löwdin's projections of the states", "program": "our DFT code", "known_error": "In our tests on 61 crystals, our DFT code and VASP agreed within 0.05 eV on a centre and 1 point on a share nine times in ten, but another choice of orbitals often changes a share by 10 to 60% of itself, and typically moves a centre by 0.1 eV, or by 0.3 for an early metal's d and 0.7 for a metal's p."}, "notes": ["Our DFT code projects the states on free atoms' orbitals, made orthogonal by Löwdin's method, and our own script averages over energy, so counts and shares are approximate.", "A shell's centre is the mean energy of the middle 80% of its filled states, over all its element's atoms, and its marks are the means around their 10% and 90% points. Its count includes its share of the bonds, so a formally empty shell has one too.", "Energies are from the valence-band top, and states are counted down to −12 eV. A shell may have gaps between its marks, so its centre is a mean and needn't be a level. Weight in a distant band can pull a mark far out, and the centre too.", "The shares of the highest filled and the lowest empty state are means over any states that are degenerate with them. Those within 0.3 eV can differ, since a flatter band nearby can outweigh that state.", "The rest of the states lies in shells that aren't named, such as most elements' outer s, or in no orbital, as between the atoms. Most metals' empty p shells aren't projected on, so their neighbours' counts and shares take in part of that weight.", "The remaining notes are on the crystal's structure and ground state.", "r²SCAN binds monovalent Cu in oxides too weakly against divalent Cu and the metal, by about 0.1 eV for each Cu atom in our test against measurement. So it makes Cu₂O unstable against CuO and Cu, though the real one is stable.", "Without a U, the gap in r²SCAN+rVV10 of a compound with moments on an open d shell can be several times too narrow.", "r²SCAN+rVV10 can choose the wrong magnetic order, or give one to a crystal that really has none."], "caution": "Some of these results are doubtful; see the notes after them.", "structure": {"cell": {"a": 7.606, "b": 9.802, "c": 10.322, "alpha": 106.11, "beta": 92.3, "gamma": 98.62}, "sites": [["Cu", "1a", 0, 0, 0], ["Mo", "2i", 0.0072, 0.8996, 0.6148], ["Mo", "2i", 0.3031, 0.1963, 0.6412], ["Mo", "2i", 0.491, 0.077, 0.359], ["C", "2i", 0.1542, 0.7247, 0.8856], ["C", "2i", 0.1705, 0.6103, 0.2955], ["C", "2i", 0.1841, 0.6463, 0.0657], ["C", "2i", 0.2133, 0.6156, 0.9289], ["C", "2i", 0.2186, 0.5393, 0.3855], ["C", "2i", 0.2254, 0.5726, 0.1642], ["C", "2i", 0.3254, 0.461, 0.128], ["C", "2i", 0.373, 0.3959, 0.2229], ["O", "2i", 0.0008, 0.7203, 0.5918], ["O", "2i", 0.0208, 0.0314, 0.2145], ["O", "2i", 0.0471, 0.128, 0.593], ["O", "2i", 0.2542, 0.9568, 0.6191], ["O", "2i", 0.2607, 0.0922, 0.4146], ["O", "2i", 0.2545, 0.1059, 0.0134], ["O", "2i", 0.3096, 0.235, 0.8154], ["O", "2i", 0.3329, 0.3599, 0.6076], ["O", "2i", 0.4264, 0.7451, 0.6201], ["O", "2i", 0.449, 1.0042, 0.187], ["O", "2i", 0.4817, 0.8737, 0.4028], ["N", "2i", 0.0921, 0.8163, 0.9882], ["N", "2i", 0.1091, 0.7668, 0.0957], ["N", "2i", 0.3198, 0.4367, 0.348], ["H", "2i", 0.0778, 0.8281, 0.1859], ["H", "2i", 0.0917, 0.6948, 0.3296], ["H", "2i", 0.1516, 0.7398, 0.7861], ["H", "2i", 0.1803, 0.5627, 0.4878], ["H", "2i", 0.2662, 0.5249, 0.8681], ["H", "2i", 0.2925, 0.1348, 0.9336], ["H", "2i", 0.3567, 0.3882, 0.4186], ["H", "2i", 0.3657, 0.4236, 0.0265], ["H", "2i", 0.3429, 0.0577, 0.0454], ["H", "2i", 0.4538, 0.3122, 0.2038]], "relaxed_in": "r²SCAN+rVV10", "starting_structure": "a measured one from the Crystallography Open Database"}, "values": {"filled_shells": {"Cu 3d": {"electrons_per_atom": 9.2, "centre_eV": -2.38, "lower_mark_eV": -5.0, "upper_mark_eV": -0.6}, "Mo 4d": {"electrons_per_atom": 3.4, "centre_eV": -4.94, "lower_mark_eV": -6.5, "upper_mark_eV": -3.4}, "C 2p": {"electrons_per_atom": 2.6, "centre_eV": -5.23, "lower_mark_eV": -9.2, "upper_mark_eV": -1.6}, "O 2p": {"electrons_per_atom": 4.8, "centre_eV": -3.42, "lower_mark_eV": -6.2, "upper_mark_eV": -1.7}, "N 2p": {"electrons_per_atom": 3.2, "centre_eV": -6.23, "lower_mark_eV": -10.5, "upper_mark_eV": -1.6}, "H 1s": {"electrons_per_atom": 0.5, "centre_eV": -7.03, "lower_mark_eV": -10.4, "upper_mark_eV": -4.3}}, "shares_within_0.3_eV_of_the_valence_band_top_percent": {"Cu 3d": 65, "O 2p": 23, "Mo 4d": 5, "N 2p": 1, "the rest": 6}, "shares_within_0.3_eV_of_the_conduction_band_bottom_percent": {"Cu 3d": 65, "O 2p": 11, "N 2p": 10, "C 2p": 1, "Mo 4d": 1, "H 1s": 1, "the rest": 10}, "shares_of_the_highest_filled_state_percent": {"Cu 3d": 64, "O 2p": 24, "Mo 4d": 5, "N 2p": 1, "the rest": 6}, "shares_of_the_lowest_empty_state_percent": {"Cu 3d": 65, "O 2p": 11, "N 2p": 10, "C 2p": 1, "Mo 4d": 1, "H 1s": 1, "the rest": 10}, "other_spins_edge_below_the_valence_band_top_eV": 0.63, "other_spins_edge_above_the_conduction_band_bottom_eV": 0.8, "top_and_bottom_have_opposite_spins": false}, "ground_state": {"method": "r²SCAN+rVV10", "program": "our DFT code", "energy_above_hull_meV_per_atom": 165, "magnetic_order": "ferromagnetic", "kind_of_order_is_decided_in_this_method": false}, "notes_on_the_results": {"notes": ["What a shell has below the lowest energy that is counted, as in the 2s bands of N, O and F, is left out, so its count can be short. That limit may run through a band here, so the marks and centres of N 2p and H 1s may depend on it.", "The remaining notes are on the crystal's structure and ground state.", "The magnetic order is undecided, since the lowest states are too close to rank with confidence. The spins lie 7.6 Å or more apart and hardly couple, so they would be paramagnetic at all but the lowest temperatures."]}, "run_times": {"this_property": ["Our DFT code, r²SCAN+rVV10 single point with density of states (71 atoms, 36 k-points, 288-point k-mesh for the density of states, spin-polarised): 7.2 min on 16 vCPUs (AMD EPYC)."]}}